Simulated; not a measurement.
{"formula": "MoCrP2", "space_group": "Imm2", "property": "orbital make-up of the electronic states", "method": {"name": "r²SCAN, with Löwdin's projections of the states", "program": "our DFT code", "known_error": "In our tests on 61 crystals, our DFT code and VASP agreed within 0.05 eV on a centre and 1 point on a share nine times in ten, but another choice of orbitals often changes a share by 10 to 60% of itself, and typically moves a centre by 0.1 eV, or by 0.3 for an early metal's d and 0.7 for a metal's p."}, "notes": ["Our DFT code projects the states on free atoms' orbitals, made orthogonal by Löwdin's method, and our own script averages over energy, so counts and shares are approximate.", "A shell's centre is the mean energy of the middle 80% of its filled states, over all its element's atoms, and its marks are the means around their 10% and 90% points. Its count includes its share of the bonds, so a formally empty shell has one too.", "Energies are from the Fermi level, and states are counted down to −17 eV. A shell may have gaps between its marks, so its centre is a mean and needn't be a level. Weight in a distant band can pull a mark far out, and the centre too.", "Densities of states are of both spins, and are converged to about 5%, except beside narrow peaks and in dips. Those at the Fermi level are averaged over about 0.1 eV, so beside a steep edge they take in its tail.", "The rest of the states lies in shells that aren't named, such as most elements' outer s, or in no orbital, as between the atoms. Most metals' empty p shells aren't projected on, so their neighbours' counts and shares take in part of that weight.", "The remaining notes are on the crystal's structure and ground state.", "r²SCAN puts the magnetic metals Cr, Fe and Co too low in energy beside many of their compounds, so one that has been made can seem unstable, most of all where that element is among its competing phases.", "r²SCAN can give a metal moments that are too large, or that the real one lacks, and can choose the wrong order."], "structure": {"cell": {"a": 3.236, "b": 3.167, "c": 10.756}, "sites": [["Mo", "2a", 0, 0, 0], ["Cr", "2b", 0, 0.5, 0.2563], ["P", "2a", 0, 0, 0.5916], ["P", "2b", 0, 0.5, 0.8286]], "relaxed_in": "r²SCAN", "starting_structure": "a calculated one from the Alexandria database"}, "values": {"filled_shells": {"Mo 4d": {"electrons_per_atom": 5.5, "centre_eV": -3.23, "lower_mark_eV": -7.8, "upper_mark_eV": -0.7}, "Cr 3d": {"electrons_per_atom": 5.2, "centre_eV": -2.42, "lower_mark_eV": -6.1, "upper_mark_eV": -0.6}, "P 3p": {"electrons_per_atom": 3.5, "centre_eV": -4.55, "lower_mark_eV": -7.0, "upper_mark_eV": -2.0}}, "states_at_the_fermi_level_per_eV_per_atom": 0.39, "mean_states_per_eV_per_atom_in_ranges_from_the_fermi_level": {"−1.5 to 0 eV": 0.61, "−0.3 to 0 eV": 0.38, "0 to 0.3 eV": 0.4, "0 to 1.5 eV": 0.52}, "shares_at_the_fermi_level_percent": {"Mo 4d": 46, "Cr 3d": 37, "P 3p": 11, "the rest": 6}, "states_at_the_fermi_level_per_eV_per_atom_of_its_element": {"Mo 4d": 0.71, "Cr 3d": 0.58, "P 3p": 0.083}}, "ground_state": {"method": "r²SCAN", "program": "our DFT code", "energy_above_hull_meV_per_atom": 96, "magnetic_order": "antiferromagnetic"}, "notes_on_the_results": {"notes": ["Within 1.5 eV of the Fermi level the density of states, per eV and atom and averaged over about 0.1 eV, is highest (1.08) at −1.05 eV. It stays above half of that from −1.68 to −0.48 eV, which reaches beyond those 1.5 eV. Within 1.5 eV of the Fermi level it is lowest (0.35) at +0.40 eV."]}, "run_times": {"this_property": ["Our DFT code, r²SCAN single point with density of states (8 atoms, 484 k-points, 2,520-point k-mesh for the density of states, spin-polarised): 61 s on 16 vCPUs (Intel Xeon)."]}}